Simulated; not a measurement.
{"title": "On MgCl₂(10-14), Ga(CH₃)₃ hands one CH₃ to one Mg atom, and leaves with one of the surface's halogen atoms", "sort": "barrier of a ligand exchange", "process": "A model of a step in thermal atomic layer etching. Materials and reagents are varied systematically, so this pair needn't be a known or workable etch.", "equation": "Cl* + Ga(CH₃)₃ → CH₃* + GaCl(CH₃)₂", "notation": "A star marks what is bound to the surface. Each gas is the one written molecule, though some would condense or form dimers, as those of Al and Ga do strongly.", "surface": "MgCl₂(10-14). The reacting atom is one of the top Mg atoms, chosen for its low coordination. It starts with 5 Cl as neighbours, of which no Cl is terminal. Only paths that hand the ligand to that atom were searched.", "series": [{"series": "On chlorides, heavier halides and chlorinated surfaces, Ga(CH₃)₃ hands one CH₃ to a metal atom, and leaves with one of the surface's halogen atoms", "what_changes": "the surface", "here": "MgCl₂(10-14)"}, {"series": "On the (10-14) face of a dichloride of the CdCl₂ type, Ga(CH₃)₃ hands one CH₃ to a metal atom, and leaves with one of the surface's halogen atoms", "what_changes": "the compound", "here": "MgCl₂"}, {"series": "On MgCl₂(10-14), a reagent hands one CH₃ to one Mg atom, and leaves with one of the surface's halogen atoms", "what_changes": "the reagent", "here": "Ga(CH₃)₃"}], "method": {"slab": "The slab was cut from the crystal, at r²SCAN+rVV10's lattice, as a stoichiometric and nonpolar one whose ending the learned potential PET-MAD chose. Both its sides were relaxed in r²SCAN+rVV10 before its lowest atoms were held. For this record DFT relaxed all but the 18 held atoms of the slab's 72 (Mg₂₄Cl₄₈), in a periodic cell of 13.03 by 13.03 Å at 113° (1.56 nm²) that is 25 Å high.", "dft": "Plane-wave PAW DFT, with a cutoff of 510 eV (around which the plane waves fade out), the Γ point alone, Gaussian smearing of 0.02 eV and a dipole correction. Each gas is one molecule in a box, at the same cutoff. Structures were converged on r²SCAN+rVV10's own forces, to 0.03 eV/Å unless a doubt says otherwise, by our optimiser, in which a learned potential only chooses the next point. Each energy is then a single point with a search for lower electronic states, magnetic ones included. The values in HSE06-D3(BJ), rev-vdW-DF2, RPBE and ωB97M-V are such single points on r²SCAN+rVV10's structures, and not those methods' own minima or saddles. RPBE has no dispersion term, so can put a state that dispersion binds, as it does a large adsorbed molecule, far too high.", "search": "Paths were searched with the potential PET-MAD (PET-MAD-S 1.6, learned from r²SCAN without spin), with D3(BJ) added. From 48 choices of reacting atoms it relaxed 160 poses with the bonds half made, tried to climb from 32 of them to saddles, and drove the bonds from 20 other starts, and found 18 paths, repeats included. The choices were of these sorts: Ga goes to a bridging Cl of the same Mg atom; Ga goes to a bridging Cl that isn't bonded to that Mg atom. One of the lowest paths was then tried in DFT. A lower path, or another reaction altogether, may exist. Any barrier between the gas and the path's start wasn't searched for in DFT. Where a path's products lie above its saddle, it was ranked mostly by their energy in the potential. The potential also searched for deeper bound states, from about 30 starts in which the ligand had already passed. By the potential, none was deep enough for its rise to the products to exceed the path's largest.", "zero_point_terms": "They are harmonic, from the vibrations of 20 atoms at and around the reacting bonds, with all the others held.", "warnings": "The optimiser's points go through the program's interface for dynamics, which can warn of a trajectory's energy whenever the search jumps to an unrelated structure. A real change of electronic state at a given structure shows against its single point, and is then listed as a doubt."}, "known_errors": ["This sort missed our check against the temperatures at which chlorosilanes begin to exchange Cl for F on fluoride powders, which tests only an order. Over 14 cases, the path's highest point over the free reagent in r²SCAN+rVV10 put 16 of 22 like pairs (73%) in the measured order, where the mark was 75% and chance gives 50%. No other reagent or sort of surface was tested. Si(CH₃)₄, which doesn't react, lay above SiCl₄ on 5 of the 5 fluorides that have both values, where the mark was 5 of 6. No single step's measured barrier was found.", "A search with twice the effort and another seed led DFT to a highest saddle or a product over 0.1 eV lower in 8 of 28 repeated cases (by up to 1.19 eV), and to another sort of outcome in 3. On bare oxides alone, it found a lower one in 4 of 7. A finer k-mesh changed 14 cases' energies by 0.003 eV on average (0.4% of their mean size), and by at most 0.01.", "Molecules and crystals passed our check of the changes between like cases, against measured or tabulated enthalpies, which include the vibrations that these energies lack. r²SCAN+rVV10's mean errors, with their shares of the enthalpies' mean size, were 0.17 eV (5%) for 19 sublimations of halides, 0.10 eV (9%) for 13 gaseous dimers and adducts, 0.31 eV (33%) for 9 gas reactions that each exchange two to four F for Cl (half of it from InF₃ alone) and 0.33 eV (35%) for 4 reactions that form gaseous acetylacetonates. In the first two groups its values mostly lie above the enthalpies. On r²SCAN+rVV10's structures the four shares were 4, 8, 50 and 52% in HSE06-D3(BJ); 11, 10, 39 and 46% in rev-vdW-DF2; 43, 42, 41 and 53% in RPBE; 4, 5, 35 and 24% in ωB97M-V.", "Energies are electronic ones, extrapolated to no smearing, with no zero-point, thermal or entropy terms and no spin–orbit coupling. They hold for this slab and coverage, and the slab's size wasn't varied for this case."], "doubts": ["Some of these results are doubtful; see the notes after them."], "reacting_bonds": {"site_and_mechanism": "Ga goes to a bridging Cl of the same Mg atom", "bonds_to_form": ["C74–Mg24", "Ga73–Cl61"], "bonds_to_break": ["Ga73–C74"], "bonds_free_to_break_or_stay": ["Cl61–Mg24"]}, "outcome": "No saddle was found. The atoms were dragged into the product's bonding, and fell out of it when they were let go. So as far as it was followed, the step needs only the rise to the products apart. The rest of the way to the gas wasn't calculated.", "values": [{"quantity": "rise with no saddle", "definition": "The energy of the products apart less that of the path's start. r²SCAN+rVV10 found no saddle on the way. The other methods didn't test for one.", "eV": {"r²SCAN+rVV10": 1.97, "HSE06-D3(BJ)": 2.02, "rev-vdW-DF2": 1.71, "RPBE": 0.82, "ωB97M-V": 2.0}, "agreement": "The slab's 4 methods with dispersion span 0.31 eV, or 16% of r²SCAN+rVV10's value.", "zero_point_term_to_add_eV": {"r²SCAN+rVV10": -0.06}}, {"quantity": "largest rise", "definition": "Each method's own largest rise from one state to a later one, between the reactants and the products, among the states that it calculated. In r²SCAN+rVV10 it's from the path's start to the products apart.", "eV": {"r²SCAN+rVV10": 1.97, "HSE06-D3(BJ)": 2.02, "rev-vdW-DF2": 1.71, "RPBE": 1.07, "ωB97M-V": 2.0}, "agreement": "The slab's 4 methods with dispersion span 0.31 eV, or 16% of r²SCAN+rVV10's value.", "zero_point_term_to_add_eV": {"r²SCAN+rVV10": -0.06}}, {"quantity": "adsorption energy", "definition": "The energy of the path's start less that of the reactants apart. It's negative where the gas binds. That state is a chemically bound adduct, with Ga73–Cl61 formed. Only places near the reacting sites were searched.", "eV": {"r²SCAN+rVV10": -0.85, "HSE06-D3(BJ)": -0.87, "rev-vdW-DF2": -0.65, "RPBE": 0.25, "ωB97M-V": -0.86}, "agreement": "The slab's 4 methods with dispersion agree on the sign, and span 0.22 eV, or 26% of r²SCAN+rVV10's value. RPBE, without dispersion, has the opposite sign to r²SCAN+rVV10.", "zero_point_term_to_add_eV": {"r²SCAN+rVV10": 0.05}}, {"quantity": "reaction energy", "definition": "The energy of the products apart less that of the reactants apart. It's negative where the step releases energy. The surface after was relaxed from this path's end, and may not be in its lowest form.", "eV": {"r²SCAN+rVV10": 1.12, "HSE06-D3(BJ)": 1.15, "rev-vdW-DF2": 1.07, "RPBE": 1.07, "ωB97M-V": 1.14}, "agreement": "The slab's 4 methods with dispersion agree on the sign, and span 0.08 eV, or 7% of r²SCAN+rVV10's value. RPBE, without dispersion, has the same sign as r²SCAN+rVV10.", "zero_point_term_to_add_eV": {"r²SCAN+rVV10": 0.0}}], "states": {"about": "All of these are r²SCAN+rVV10's, unless a key names another method. An atom's number is its place in the cell, and a bonded neighbour is any atom within about 1.3 times the sum of the covalent radii, which at a saddle can be a mere contact. Energies count from the surface before the step, with any arriving gas far away. Stiff vibrations are the harmonic ones above 1300 cm⁻¹, of the atoms around the reacting bonds alone. A slab's gap and edges are those of the whole thin slab at its k-points, surface states and underside included, so they aren't the material's own. Where a molecule has no bound empty level, its LUMO is a state of its box. The dipole is the whole cell's, and is positive where its positive end is on top.", "in_order": [{"state": "the surface before the step", "is": "a minimum", "lengths_Å": {"Cl61–Mg24": 2.39}, "bonded_neighbours_Å": {"Mg24": "Cl66 2.39, Cl61 2.39, Cl48 2.44, Cl58 2.56, Cl59 2.56", "Cl61": "Mg24 2.39, Mg15 2.39"}, "bader_charges_e": {"Mg24": 1.74, "Cl61": -0.86}, "gap_eV": {"r²SCAN+rVV10": 6.11, "HSE06-D3(BJ)": 6.69}, "band_edges_from_the_vacuum_eV": {"r²SCAN+rVV10": {"highest_filled": -7.84, "lowest_empty": -1.73}, "HSE06-D3(BJ)": {"highest_filled": -8.43, "lowest_empty": -1.74}}, "dipole_e_Å": 0.01}, {"state": "the arriving gas", "is": "a molecule of GaC₃H₉", "lengths_Å": {"Ga73–C74": 1.96}, "bonded_neighbours_Å": {"Ga73": "C74 1.96, C82 1.96, C78 1.96", "C74": "H75 1.09, H76 1.09, H77 1.09, Ga73 1.96"}, "bader_charges_e": {"Ga73": 1.31, "C74": -0.41}, "homo_lumo_gap_eV": {"r²SCAN+rVV10": 5.43, "HSE06-D3(BJ)": 6.16}}, {"state": "the path's start", "is": "a minimum", "energy_eV": -0.85, "lengths_Å": {"C74–Mg24": 2.59, "Ga73–Cl61": 2.52, "Ga73–C74": 2.0, "Cl61–Mg24": 2.47}, "bonded_neighbours_Å": {"Mg24": "Cl66 2.41, Cl61 2.47, Cl48 2.51, Cl58 2.52, Cl59 2.56, C74 2.59", "Cl61": "Mg15 2.47, Mg24 2.47, Ga73 2.52", "Ga73": "C78 1.95, C82 2.00, C74 2.00, Cl61 2.52", "C74": "H77 1.09, H75 1.10, H76 1.10, Ga73 2.00, Mg24 2.59"}, "bader_charges_e": {"Mg24": 1.74, "Cl61": -0.8, "Ga73": 1.34, "C74": -0.52, "sum over the atoms from the gas": -0.08}, "gap_eV": {"r²SCAN+rVV10": 5.33, "HSE06-D3(BJ)": 5.88}, "dipole_e_Å": 0.31, "other_bonds_since_the_reactants": "Mg15–C82 formed"}, {"state": "the path's end", "is": "no minimum, but the point to which the atoms were dragged", "energy_eV": 1.08, "lengths_Å": {"C74–Mg24": 2.23, "Ga73–Cl61": 2.17, "Ga73–C74": 6.92, "Cl61–Mg24": 5.61}, "other_bonds_since_the_reactants": "Mg15–C74 formed, and Mg15–Cl61 parted"}, {"state": "the surface after the step", "is": "a minimum", "lengths_Å": {"C74–Mg24": 2.24}, "stiff_vibrations_per_cm": [1451, 1454, 2978, 3019, 3040], "bonded_neighbours_Å": {"Mg24": "C74 2.24, Cl66 2.42, Cl48 2.44, Cl59 2.53, Cl58 2.73", "C74": "H76 1.10, H77 1.10, H75 1.10, Mg15 2.23, Mg24 2.24"}, "bader_charges_e": {"Mg24": 1.73, "C74": -0.81}, "gap_eV": {"r²SCAN+rVV10": 5.15, "HSE06-D3(BJ)": 5.73}, "band_edges_from_the_vacuum_eV": {"r²SCAN+rVV10": {"highest_filled": -6.79, "lowest_empty": -1.64}, "HSE06-D3(BJ)": {"highest_filled": -7.38, "lowest_empty": -1.65}}, "dipole_e_Å": 0.09, "other_bonds_since_the_reactants": "Mg15–C74 formed"}, {"state": "the leaving gas", "is": "a molecule of GaC₂H₆Cl", "lengths_Å": {"Ga73–Cl61": 2.17}, "bonded_neighbours_Å": {"Cl61": "Ga73 2.17", "Ga73": "C78 1.94, C82 1.94, Cl61 2.17"}, "bader_charges_e": {"Cl61": -0.65, "Ga73": 1.37}, "homo_lumo_gap_eV": {"r²SCAN+rVV10": 5.43, "HSE06-D3(BJ)": 6.19}}]}, "structures": {"about": "Positions in Å of the reacting groups and the atoms that hold them, with the vacuum along +z. The minima and saddles are r²SCAN+rVV10's. The slab is periodic in its plane, so two bonded atoms may be printed a cell apart.", "the path's start": "Mg15 12.95 -0.21 14.04; Mg24 9.84 1.85 14.06; Cl48 9.97 1.98 11.55; Cl58 9.25 4.31 14.00; Cl59 12.37 2.28 13.98; Cl61 10.51 -0.53 14.14; Cl66 7.46 1.48 14.22; Ga73 10.84 0.02 16.58; C74 10.07 1.87 16.63; H75 10.18 2.12 17.69; H76 10.60 2.68 16.13; H77 8.99 1.94 16.45; C78 9.81 -1.44 17.36; H79 9.76 -1.35 18.45; H80 8.79 -1.43 16.98; H81 10.26 -2.40 17.12; C82 12.83 -0.01 16.65; H83 13.29 -0.98 16.46; H84 13.38 0.79 16.14; H85 13.05 0.20 17.71", "the surface after the step": "Mg15 12.67 -0.18 13.86; Mg24 9.97 1.58 13.86; Cl48 10.01 1.96 11.45; Cl58 9.34 4.23 13.98; Cl59 12.38 2.32 13.99; Cl66 7.61 1.49 14.43; C74 10.51 -0.55 14.30; H75 10.81 -1.45 13.75; H76 10.57 -0.84 15.36; H77 9.43 -0.58 14.09"}, "notes_on_the_results": {"doubts": ["The program warned of the electronic state or energy of the path's end (density in vacuum).", "In the path's end only 7.9 Å of vacuum is left."]}, "run_times": ["search for a molecule's low forms with the learned potential OrbMol-v2, 2 runs (10 to 13 atoms): 14 to 24 s each on 8 vCPUs (AMD EPYC).", "search for the step's paths with the learned potential PET-MAD and D3(BJ) (85 atoms): 3,651 s on 16 vCPUs (AMD EPYC).", "r²SCAN+rVV10 relaxation, with the learned potential PET-MAD choosing the steps, 10 runs (72 to 85 atoms): 29 to 220 s each on 16 vCPUs (AMD EPYC, Intel Xeon).", "r²SCAN+rVV10 single point, with a search for lower electronic states, 12 runs (72 to 85 atoms): 31 to 165 s each on 16 vCPUs (AMD EPYC, AMD EPYC 9755, Intel Xeon).", "r²SCAN+rVV10 relaxation of a molecule in the DFT code, with the learned potential PET-MAD choosing the steps, 3 runs (10 to 13 atoms): 20 to 93 s each on 8 vCPUs (AMD EPYC, Intel Xeon).", "r²SCAN+rVV10 single point of a molecule in the DFT code, with a search for lower electronic states, 5 runs (10 to 13 atoms): 24 to 75 s each on 8 vCPUs (AMD EPYC, AMD EPYC 9755, Intel Xeon).", "r²SCAN+rVV10 search for saddles and their ends in the DFT code, with the learned potential PET-MAD choosing the steps (85 atoms): 1,251 s on 16 vCPUs (Intel Xeon).", "rev-vdW-DF2 single point of a molecule in the DFT code, with a search for lower electronic states, 4 runs (10 to 13 atoms): 26 to 65 s each on 8 vCPUs (AMD EPYC, AMD EPYC 9755, Intel Xeon).", "RPBE single point of a molecule in the DFT code, with a search for lower electronic states, 4 runs (10 to 13 atoms): 14 to 45 s each on 8 vCPUs (AMD EPYC, AMD EPYC 9755, Intel Xeon).", "HSE06-D3(BJ) single point of a molecule in the DFT code, with a search for lower electronic states, 2 runs (10 to 13 atoms): 33 to 53 s each on 8 vCPUs (AMD EPYC, AMD EPYC 9755).", "ωB97M-V single point of a molecule in the DFT code, with a search for lower electronic states, 2 runs (10 to 13 atoms): 82 to 245 s each on 8 vCPUs (AMD EPYC, Intel Xeon).", "rev-vdW-DF2 single point, with a search for lower electronic states, 3 runs (72 to 75 atoms): 30 to 42 s each on 16 vCPUs (AMD EPYC).", "RPBE single point, with a search for lower electronic states, 3 runs (72 to 75 atoms): 15 to 25 s each on 16 vCPUs (AMD EPYC).", "HSE06-D3(BJ) single point, with a search for lower electronic states, 2 runs (72 atoms): 12 to 16 s each on one H200.", "ωB97M-V single point, with a search for lower electronic states, 3 runs (72 to 75 atoms): 27 to 30 s each on one H200.", "rev-vdW-DF2 single points on 2 structures in the DFT code, with a search for lower electronic states (85 atoms): 212 s on 16 vCPUs (AMD EPYC).", "RPBE single points on 2 structures in the DFT code, with a search for lower electronic states (85 atoms): 42 s on 16 vCPUs (AMD EPYC).", "HSE06-D3(BJ) single points on 2 structures in the DFT code, with a search for lower electronic states (85 atoms): 25 s on one H100.", "ωB97M-V single points on 2 structures in the DFT code, with a search for lower electronic states (85 atoms): 55 s on one H100.", "r²SCAN+rVV10 force constants by finite differences in the DFT code, 3 runs (72 to 85 atoms): 364 to 761 s each on 16 vCPUs (AMD EPYC).", "r²SCAN+rVV10 force constants by finite differences in the DFT code, 2 runs (10 to 13 atoms): 195 to 408 s each on 8 vCPUs (AMD EPYC).", "search for bound states with the learned potential PET-MAD and D3(BJ) (85 atoms): 130 s on 16 vCPUs (Intel Xeon).", "search for low forms with the learned potential PET-MAD and D3(BJ) (75 atoms): 673 s on 16 vCPUs (AMD EPYC).", "HSE06-D3(BJ) single point, with a search for lower electronic states (75 atoms): 15 s on one H100.", "r²SCAN+rVV10 relaxation of a molecule in the DFT code, with the learned potential OrbMol-v2 choosing the steps, 2 runs (10 to 13 atoms): 18 to 56 s each on 16 vCPUs (AMD EPYC, Intel Xeon).", "HSE06-D3(BJ) single point of a molecule in the DFT code, with a search for lower electronic states (13 atoms): 14 s on one H200.", "ωB97M-V single point of a molecule in the DFT code, with a search for lower electronic states (13 atoms): 19 s on one H200.", "HSE06-D3(BJ) single point of a molecule in the DFT code, with a search for lower electronic states (10 atoms): 15 s on one H100.", "ωB97M-V single point of a molecule in the DFT code, with a search for lower electronic states (10 atoms): 21 s on one H100."]}